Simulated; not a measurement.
{"formula": "C24H32N8O6S2", "space_group": "P-1", "property": "band gap", "method": {"name": "HSE06, without phonons or spin–orbit coupling, but for the values that name the coupling", "program": "dft", "known_error": "In our tests on crystals of molecules or rare-gas atoms, HSE06's gap was 2 to 4.6 eV narrower than our G₀W₀'s and 3.8 narrower than one measured band gap, though 0.3 above one edge of absorption."}, "notes": ["Coordinates of k are in the reciprocal axes of the conventional cell."], "values": {"band_gap_eV": 4.42, "gap_type": "direct", "valence_top_at": "zone-boundary point k = (0, 0, 0.5)", "conduction_bottom_at": "zone-boundary point k = (0, 0, 0.5)", "least_direct_gap_eV": 4.42, "band_gap_with_spin_orbit_eV": 4.42}, "structure": {"cell": {"a": 7.979, "b": 7.923, "c": 11.78, "alpha": 109.43, "beta": 93.87, "gamma": 102.34}, "sites": [["C", "2i", -0.0059, 0.0088, 0.1832], ["C", "2i", 0.0128, 0.1485, 0.6377], ["C", "2i", 0.1341, 0.8748, 0.3078], ["C", "2i", 0.1381, 0.9533, 0.2177], ["C", "2i", 0.1528, 0.014, 0.7622], ["C", "2i", 0.1597, 0.0934, 0.6711], ["C", "2i", 0.1623, 0.4257, 0.3994], ["C", "2i", 0.293, 0.5605, 0.5019], ["C", "2i", 0.3313, 0.418, 0.0227], ["C", "2i", 0.3482, 0.566, 0.6148], ["C", "2i", 0.351, 0.5005, 0.9238], ["C", "2i", 0.4765, 0.7371, 0.668], ["H", "2i", -0.0045, 0.0685, 0.1127], ["H", "2i", 0.0146, 0.208, 0.567], ["H", "2i", 0.0517, 0.481, 0.3845], ["H", "2i", 0.1143, 0.2986, 0.4166], ["H", "2i", 0.2191, 0.3904, 0.3154], ["H", "2i", 0.2182, 0.3005, -0.0044], ["H", "2i", 0.2465, 0.8338, 0.3356], ["H", "2i", 0.2647, 0.9724, 0.7904], ["H", "2i", 0.2432, 0.5609, 0.9125], ["H", "2i", 0.3005, 0.1425, 0.5407], ["H", "2i", 0.3073, 0.4628, 0.6548], ["H", "2i", 0.3204, 0.5215, 0.1085], ["H", "2i", 0.3573, 0.3958, 0.8372], ["H", "2i", 0.399, 0.0584, 0.634], ["H", "2i", 0.4713, 0.2929, 0.1147], ["H", "2i", 0.4961, 0.2455, 0.9653], ["O", "2i", 0.2747, 0.9712, 0.0264], ["O", "2i", 0.3789, 0.7135, 0.4846], ["O", "2i", 0.4219, 0.8608, 0.1686], ["N", "2i", 0.3074, 0.1248, 0.6218], ["N", "2i", 0.4358, 0.2004, 0.2163], ["N", "2i", 0.4861, 0.3505, 0.0435], ["N", "2i", 0.4984, 0.827, 0.5908], ["S", "2i", 0.326, 0.9914, 0.1519]], "relaxed_in": "r²SCAN+rVV10", "starting_structure": "a measured one from the Crystallography Open Database"}, "ground_state": {"method": "r²SCAN+rVV10", "program": "dft", "energy_above_hull_meV_per_atom": 246, "band_gap_eV": 3.6, "magnetic_order": "none"}, "notes_on_the_results": {"notes": ["Spin–orbit coupling doesn't change the gap in r²SCAN on this structure, and so is taken not to change HSE06's."]}, "run_times": {"this_property": ["HSE06 single point with band energies (72 atoms, 12 k-points, bands at 7 k-points): 52 s on 32 vCPUs (Intel Xeon).", "r²SCAN single point, 2 runs (72 atoms): 8 s (18 k-points) and 37 s (75 k-points) on 16 vCPUs.", "r²SCAN single point with band energies, 2 runs (72 atoms, 18 k-points): 21 s (bands at 39 k-points) and 45 s (bands at 96 k-points) on 16 vCPUs (AMD EPYC).", "r²SCAN+SOC single point with band energies (72 atoms, 18 k-points, with a search for the band edges over many further k-points): 29 s on 16 vCPUs (AMD EPYC).", "Together these used 65 vCPU-minutes.", "Of these, the runs added for a study of the band edges with spin–orbit coupling (methods run: r²SCAN, r²SCAN+SOC) used 37 vCPU-minutes.", "A calculation may also rest on runs that weren't added for it."]}}